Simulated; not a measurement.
{"formula": "V2O5", "space_group": "Pmmn", "property": "lattice thermal conductivity", "of": {"temperature_K": 300}, "method": {"name": "the phonons' Boltzmann equation with three-phonon, four-phonon and isotope scattering, and wave-like tunnelling between branches, on forces from r²SCAN+rVV10", "program": "The DFT code, phono3py 4.13 and FourPhonon 1.3, with our own scripts for the force constants", "known_error": "In our test of r²SCAN near 300 K on 44 crystals that are bonded in three dimensions, it lay typically 13% above single crystals' measured values and 50% above polycrystals', and one in ten was off by a factor of 2."}, "notes": ["The conductivity is a mean over directions, for the perfect lattice as it is at 0 K, whether or not that survives to this temperature.", "The force constants were fitted to the forces in 100 randomly displaced supercells, with Born charges found by perturbation theory with r²SCAN.", "The strongest bonds set the cubic forces' share, which says little of a loosely held atom.", "The carriers' medians are weighted by the heat that each mode carries, and that of the free path needn't be the product of the other two. These medians follow whichever modes still carry the heat, so more scattering can raise them.", "The carriers' speed along a direction is only its part that way, and the figures that name no direction are of the mean.", "Branches are counted from the lowest at each wavevector.", "The phonons' mesh has 715 wavevectors, and a listed mode's share of the heat is that of all its equivalent wavevectors together. The modes nearest Γ also stand for the longer waves that the mesh misses, so their shares, and those of the lowest frequencies, depend on the mesh.", "Tunnelling between branches is in the conductivity, and is left out of the shares of the heat and of the medians.", "The grains' walls are taken to scatter every phonon. The values by axis within one grain have the bulk crystal's tunnelling.", "An element's sites are numbered in the order in which the structure lists them.", "Wavevectors q are in the reciprocal axes of the conventional cell.", "The remaining notes are on the crystal's structure and ground state.", "A real form can lie above another if it is made at high pressure or temperature. DFT can also misrank two forms, as r²SCAN puts rutile above anatase, and hcp Co above bcc.", "In our tests on thirteen oxides of pentavalent V, the gap in r²SCAN was from 13% narrower than the measured one to 30% wider, and more often wider."], "caution": "The crystal's structure or ground state is in some doubt; see the notes after the results.", "structure": {"origin_choice": 2, "cell": {"a": 3.535, "b": 11.564, "c": 4.222}, "sites": [["V", "4e", 0.25, 0.1018, 0.1118], ["O", "2a", 0.25, 0.25, 0.0064], ["O", "4e", 0.25, 0.1032, 0.4852], ["O", "4e", 0.25, 0.5687, 0.9962]], "relaxed_in": "r²SCAN+rVV10", "starting_structure": "a calculated one from the Materials Project"}, "values": {"conductivity_W_per_m_K": 6.9, "conductivity_by_axis_W_per_m_K": {"a": 11, "b": 5.8, "c": 3.8}, "isotopically_pure_conductivity_W_per_m_K": 7.0, "conductivity_in_100_nm_grains_W_per_m_K": 5.3, "conductivity_by_axis_within_one_100_nm_grain_W_per_m_K": {"a": 8.5, "b": 4.2, "c": 3.1}, "frequency_below_which_heat_is_carried_in_100_nm_grains_cm-1": {"50%": 110, "90%": 435}, "percent_of_heat_by_the_lowest_three_branches_in_100_nm_grains": 40, "lattice_thermal_diffusivity_mm2_per_s": 2.9, "isochoric_heat_capacity_MJ_per_m3_K": 2.39, "heat_carriers": {"median_free_path_nm": 16, "median_speed_km_per_s": 3.3, "median_lifetime_ps": 5.0, "percent_of_heat_capacity_that_carries_half_the_heat": 2.3}, "heat_carriers_along_the_best_direction": {"median_speed_km_per_s": 3.1, "median_lifetime_ps": 5.0, "percent_of_heat_capacity_that_carries_half_the_heat": 1.5}, "heat_carriers_along_the_worst_direction": {"median_speed_km_per_s": 2.0, "median_lifetime_ps": 3.4, "percent_of_heat_capacity_that_carries_half_the_heat": 2.1}, "frequency_below_which_heat_is_carried_cm-1": {"50%": 91, "90%": 368}, "percent_of_heat_by_frequency_cm-1": {"0 to 100": 55, "100 to 200": 27, "200 to 300": 3, "300 to 400": 6, "400 to 500": 3, "500 to 600": 1, "over 600": 5}, "percent_of_heat_by_branch": {"1": 12, "2": 21, "3": 18, "4": 7, "5": 10, "6": 6, "7 to 42": 27}, "modes_that_carry_the_most_heat": [{"branch": 2, "at": "q = (1/13, 0, 0)", "equivalent_wavevectors": 2, "frequency_cm-1": 28, "speed_km_per_s": 4.0, "lifetime_ps": 110, "percent_of_heat": 3.8}, {"branch": 3, "at": "q = (1/13, 0, 0)", "equivalent_wavevectors": 2, "frequency_cm-1": 62, "speed_km_per_s": 8.2, "lifetime_ps": 23, "percent_of_heat": 3.2}, {"branch": 2, "at": "q = (0, 1/5, 0)", "equivalent_wavevectors": 2, "frequency_cm-1": 21, "speed_km_per_s": 3.4, "lifetime_ps": 150, "percent_of_heat": 2.7}, {"branch": 3, "at": "q = (1/13, 0, 1/11)", "equivalent_wavevectors": 4, "frequency_cm-1": 69, "speed_km_per_s": 7.5, "lifetime_ps": 12, "percent_of_heat": 2.4}, {"branch": 3, "at": "q = (0, 1/5, 0)", "equivalent_wavevectors": 2, "frequency_cm-1": 43, "speed_km_per_s": 7.1, "lifetime_ps": 28, "percent_of_heat": 2.2}, {"branch": 5, "at": "q = (1/13, 1/5, 1/11)", "equivalent_wavevectors": 8, "frequency_cm-1": 84, "speed_km_per_s": 5.7, "lifetime_ps": 9.2, "percent_of_heat": 1.7}, {"branch": 2, "at": "q = (0, 1/5, 1/11)", "equivalent_wavevectors": 4, "frequency_cm-1": 31, "speed_km_per_s": 3.3, "lifetime_ps": 32, "percent_of_heat": 1.2}, {"branch": 3, "at": "q = (0, 1/5, 1/11)", "equivalent_wavevectors": 4, "frequency_cm-1": 54, "speed_km_per_s": 5.5, "lifetime_ps": 12, "percent_of_heat": 1.1}], "heat_capacity_weighted_anharmonic_linewidth_percent_of_frequency": 2.4, "cubic_forces_at_classical_thermal_displacements_percent_of_harmonic": 15, "four_phonon_percent_of_heat_carrying_phonons_scattering": 13, "tunnelling_percent_of_conductivity": 6}, "measured": ["Measured: thermal conductivity 4.4 W/(m K) (298 K)."], "ground_state": {"method": "r²SCAN+rVV10", "program": "dft", "energy_above_hull_meV_per_atom": 13, "magnetic_order": "none"}, "notes_on_the_results": {"notes": ["The conductivity would be 17% higher without four-phonon scattering, and 1% lower in the relaxation-time approximation.", "Our own correction for the longest sound waves, which phono3py's mesh samples poorly, gives 10% of the conductivity.", "Tunnelling isn't calculated again for the mean values without four-phonon scattering, with one isotope of each element and in grains, but is held at 0.39 W/(m K).", "By the fitted force constants, the lowest optical mode at Γ is 63 cm⁻¹, moving the atoms mostly along a, with 61% of its kinetic energy on V and 39% on O (24% on O2 and 14% on O3); and the lowest mode of the waves that double the cell, at q = (0, 1/2, 0), is 46 cm⁻¹, moving the atoms mostly along a, with 59% of its kinetic energy on V and 41% on O (21% on O2 and 16% on O3).", "A separate calculation of its harmonic spectrum, by frozen waves, found no imaginary mode at its own wavevectors.", "The remaining notes are on the crystal's structure and ground state.", "The crystal's relaxation began in space group Pnma with 28 atoms in the primitive cell, and ended within 0.03 Å of the higher symmetry of space group Pmmn.", "The crystal lies 13 meV per atom above another structure of this formula, one from our own calculations in space group P4/n."]}, "run_times": {"this_property": ["Drawing of randomly displaced supercells: 2 s on 4 vCPUs (AMD EPYC).", "r²SCAN+rVV10 single point, 78 runs: from 8 s (56 atoms, 6 k-points) to 23 s (42 atoms, 24 k-points) on 16 vCPUs (AMD EPYC), summing to 16 min.", "r²SCAN+rVV10 single point, 26 runs: from 11 s (42 atoms, 4 k-points) to 23 s (56 atoms, 4 k-points) on 4 vCPUs (AMD EPYC), summing to 7.5 min.", "r²SCAN DFPT permittivity and Born charges with their ground state (14 atoms, 100 k-points, further k-points of its own for the field's response): 12 s on 16 vCPUs (AMD EPYC).", "phono3py and FourPhonon, phonon Boltzmann transport with three-phonon scattering and randomly sampled four-phonon processes, after a fit of force constants to given forces (14 atoms, 715 three-phonon q-points): 4.1 min on 16 vCPUs (Intel Xeon).", "Together these used 5.9 vCPU-hours."]}}